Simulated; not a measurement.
{"formula": "MgAu8Ge2", "space_group": "C2/m", "property": "Mössbauer parameters", "of": {"nucleus": "197Au"}, "method": {"name": "r²SCAN", "program": "dft", "known_error": "Those of linear gold(I) were 11 to 38% too small, and those of square-planar gold(III) up to 1.9 mm/s off, most of all where the measured one is near zero."}, "notes": ["Spin–orbit coupling is left out, which can move the gradients at and beside Au. In our tests it moved some heavy elements' by next to nothing, and Bi's in Bi₂Se₃ by over half."], "caution": "The crystal's structure or ground state is in some doubt; see the notes after the results.", "values": {"sites": {"Au1": {"isomer_shift_mm_per_s": null, "quadrupole_splitting_mm_per_s": -0.75, "Vzz_1e21_V_per_m2": -6.82, "asymmetry": 0.44, "Vzz_axis": "at 30° to its shortest bond (to Ge)"}, "Au2": {"isomer_shift_mm_per_s": null, "quadrupole_splitting_mm_per_s": 0.94, "Vzz_1e21_V_per_m2": 8.2, "asymmetry": 0.72, "Vzz_axis": "at 89° to its shortest bond (to Ge)"}, "Au3": {"isomer_shift_mm_per_s": null, "quadrupole_splitting_mm_per_s": -1.26, "Vzz_1e21_V_per_m2": -11.7, "asymmetry": 0.29, "Vzz_axis": "at 42° to its shortest bond (to Au)"}, "Au4": {"isomer_shift_mm_per_s": null, "quadrupole_splitting_mm_per_s": -1.4, "Vzz_1e21_V_per_m2": -12.8, "asymmetry": 0.45, "Vzz_axis": "at 43° to its shortest bond (to Au)"}}}, "structure": {"cell": {"a": 15.734, "b": 3.72, "c": 7.175, "beta": 106}, "sites": [["Mg", "2a", 0, 0, 0], ["Au", "4i", 0.1245, 0, 0.3918], ["Au", "4i", 0.1568, 0, 0.8241], ["Au", "4i", 0.3582, 0, 0.8994], ["Au", "4i", 0.4868, 0, 0.2925], ["Ge", "4i", 0.2863, 0, 0.3561]], "relaxed_in": "r²SCAN", "starting_structure": "a calculated one from the Alexandria database"}, "ground_state": {"method": "r²SCAN", "program": "dft", "energy_above_hull_meV_per_atom": 93, "magnetic_order": "none"}, "notes_on_the_results": {"notes": ["The parameters are for atoms at rest. Velocities are for the γ ray of 77.3 keV. The splitting has the sign of eQVzz, for the ground level's tabulated quadrupole moment Q of +547 mb (Stone, IAEA, INDC(NDS)-0833, 2021). A site's number counts its element's sites in the structure's order.", "At Au1 the isomer shift comes out as +1.82 mm/s.", "At Au2 the isomer shift comes out as +2.11 mm/s.", "At Au3 the isomer shift comes out as +1.22 mm/s.", "At Au4 the isomer shift comes out as +1.38 mm/s.", "By Löwdin's projections in the DFT code, Au2's d orbitals hold 9.66 electrons, and dxy + dx²−y² − (dxz + dyz)/2 − dz² is −0.11, with z along the axis of Vzz; Au3's d orbitals hold 9.77 electrons, and dxy + dx²−y² − (dxz + dyz)/2 − dz² is +0.01, with z along the axis of Vzz; Au4's d orbitals hold 9.79 electrons, and dxy + dx²−y² − (dxz + dyz)/2 − dz² is +0.02, with z along the axis of Vzz. These counts move charge from anions to cations, so they compare only between sites with like neighbours, and to about 0.03 electron. A positive imbalance makes Vzz more positive, but uneven p orbitals, which aren't counted, often outweigh it.", "The isomer shift is against a source in Pt, from the density at the nucleus by a straight line that is fitted to the measured shifts of 12 sites. It misses those by nearly a fifth of their range, so the shift isn't given as a value.", "The remaining notes are on the crystal's structure and ground state.", "The crystal's relaxation moved far from the starting structure."]}, "run_times": {"this_property": ["r²SCAN single point with electric field gradients (11 atoms, 972 k-points): 88 s on 16 vCPUs (Intel Xeon).", "r²SCAN single point with electric field gradients on a coarser k-mesh as a check (11 atoms, 450 k-points): 76 s on 4 vCPUs (Intel Xeon).", "r²SCAN single point (11 atoms, 450 k-points): 21 s on 16 vCPUs (AMD EPYC).", "Together these used 34 vCPU-minutes."]}}